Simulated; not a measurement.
{"formula": "Er5Au2Bi", "space_group": "I4/mcm", "property": "relaxed structure and formation energy", "method": {"name": "r²SCAN", "program": "our DFT code", "known_error": "On compounds of trivalent lanthanides with 4f in the core in our tests, it missed measured volumes by 1.5% and five formation enthalpies by 0.1 eV per atom on average. Its competing phases and elements may have used any of our builds. Put on one zero, their energies agreed within 0.13 meV per atom in nine of ten, but about one magnetic run in fifty ended in another state."}, "notes": ["A learned potential took the relaxation's first steps, and DFT finished it. No distortion of lower symmetry was looked for, except any that an order of spins or orbitals brings, so the crystal may be unstable against one.", "The values with spin–orbit coupling rest on a further run, with no atom moved. All the others leave it out. The coupling's change in the states at the Fermi level is from a coarse mesh of k-points, which in our tests left it up to 0.06 per eV per atom off.", "The hull is built from a list of measured and predicted phases of these elements, in the same method. Most of those were relaxed by a learned potential and then loosely by DFT, which in a few left the potential's cell as it was.", "The states at the Fermi level are averaged over about 0.1 eV.", "A label such as Er1 counts that element's sites, in the structure's order.", "Our list of phases has no other structure of this formula, so none was compared.", "Er is calculated as trivalent, with its 4f electrons held in the core, so their moment and levels are left out. Its PAW file is pslibrary's, regenerated with an added f projector that was set by agreement with VASP.", "Its values with spin–orbit coupling are our DFT code's without it, plus the changes that VASP finds in r²SCAN, since our DFT code can't add it with our PAW files that hold 4f electrons in the core."], "values": {"formation_energy_eV_per_atom": -0.804, "energy_above_hull_meV_per_atom": 12, "band_gap_eV": 0.0, "states_at_fermi_level_per_eV_per_atom": 0.78, "unenhanced_sommerfeld_coefficient_mJ_per_K2_per_mol_of_atoms": 1.85, "density_g_per_cm3": 11.5, "volume_Å3_per_atom": 25.99, "magnetic_order_without_4f_moments": "none", "formation_energy_with_spin_orbit_eV_per_atom": -0.8, "band_gap_with_spin_orbit_eV": 0.0, "states_at_fermi_level_with_spin_orbit_per_eV_per_atom": 0.75, "dimensions_of_bonding": 3, "is_polar": false, "nearest_neighbours_Å": {"Er–Au": 2.96, "Er–Bi": 3.23}, "neighbours": {"Er1": "4 Au at 3.11 Å, 2 Bi at 3.23 Å and 8 Er at 3.53 Å", "Er2": "3 Au at 2.96 Å, 2 Bi at 3.36 Å and 7 Er at 3.50 to 3.78 Å", "Au": "8 Er (6 at 2.96 and 2 at 3.11 Å) and 1 Au at 3.14 Å", "Bi": "10 Er (2 at 3.23 and 8 at 3.36 Å)"}, "lowest_mixture_of_other_formulas": [{"formula": "Er2Au", "space_group": "Pnma", "share_of_atoms": 0.75, "formation_energy_eV_per_atom": -0.74, "structure_is_from": "the Materials Project"}, {"formula": "ErBi", "space_group": "Fm-3m", "share_of_atoms": 0.25, "formation_energy_eV_per_atom": -1.045, "structure_is_from": "the Materials Project"}], "energy_above_that_mixture_meV_per_atom": 12}, "structure": {"cell": {"a": 8.022, "c": 12.921}, "sites": [["Er", "4c", 0, 0, 0], ["Er", "16l", 0.154, 0.654, 0.1395], ["Au", "8h", 0.3615, 0.8615, 0], ["Bi", "4a", 0, 0, 0.25]], "relaxed_in": "r²SCAN", "before_relaxation": {"source": "a calculated one from the Materials Project", "space_group": "I4/mcm", "cell": {"a": 8.024, "c": 12.95}, "sites": [["Er", "4c", 0, 0, 0], ["Er", "16l", 0.1538, 0.6538, 0.1394], ["Au", "8h", 0.3615, 0.8615, 0], ["Bi", "4a", 0, 0, 0.25]]}}, "notes_on_the_results": {"notes": ["The formation energy is relative to hcp Er (with weak ferromagnetic 5d moments in r²SCAN; another order or stacking of that metal may lie slightly lower), fcc Au and rhombohedral Bi.", "The relaxed crystal is itself among the listed phases, one from the Materials Project, and the Materials Project or the COD lists a sample in its space group.", "Formation energies here have false steps from one lanthanide to the next. The energy above the hull mostly cancels these steps. These calculations overstate the lanthanides' contraction.", "No lower state came from starting with parallel or opposed spins.", "In r²SCAN the crystal came out without moments, but a metal with much Er can have a lower state with weak 5d moments, as the element has. Its formation energy, and any height above the hull, would then be slightly too high."]}, "run_times": {"relaxation_and_ground_state": ["Our DFT code, r²SCAN single point, 9 runs (16 atoms): from 15 s (75 k-points, light settings) to 33 s (6×6×6 k-mesh) on 4 vCPUs (AMD EPYC), summing to 3.7 min.", "Our DFT code, r²SCAN single point, 8 runs (spin-polarised, light settings): from 13 s (16 atoms, 75 k-points) to 31 s (32 atoms, 36 k-points) on 16 vCPUs (AMD EPYC), summing to 2.5 min.", "Our DFT code, r²SCAN relaxation (16 atoms, 5×5×5 k-mesh, 4 steps): 14 s on 16 vCPUs (AMD EPYC).", "Our DFT code, r²SCAN single point with band energies (16 atoms, 5×5×5 k-mesh, bands at 59 k-points): 14 s on 16 vCPUs (AMD EPYC)."]}}